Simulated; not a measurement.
{"formula": "EuYbHg2Bi4", "space_group": "I4mm", "property": "Bader charges", "method": {"name": "r²SCAN+rVV10, with Bader's analysis of the density", "program": "our DFT code", "known_error": "In our tests on over 100 crystals, our DFT code's and VASP's mean charges of an element differed by 0.01 e in the median, and by about 0.3 e at most, in perchlorates, where our DFT code's match a calculation with all the electrons."}, "notes": ["Sites are numbered by element in the order of the structure's list, and are given only where an element's atoms differ by 0.05 e or more.", "A Bader charge is not an oxidation state: in a salt it's usually smaller, and in an alloy it also counts how the atoms share the space.", "Our own script averages the atoms' charges, and gives any maximum of the density on a bond between two like atoms of a non-metal or metalloid to those atoms.", "Electrons between the atoms, as in an electride, count as an atom's unless the density has a maximum there.", "The values leave out spin–orbit coupling.", "The remaining notes are on the crystal's structure and ground state.", "r²SCAN can make the volume of a compound of divalent Eu 5% too small. r²SCAN binds trivalent Yb too weakly, by about 0.6 eV for each Yb atom beyond its usual error, and divalent YbCl₂ by 0.4, in our tests against measurement."], "caution": "The crystal's structure or ground state is in some doubt; see the notes after the results.", "structure": {"cell": {"a": 4.781, "c": 19.501}, "sites": [["Eu", "2a", 0, 0, 0], ["Yb", "2a", 0, 0, 0.2508], ["Hg", "4b", 0, 0.5, 0.3729], ["Bi", "2a", 0, 0, 0.4819], ["Bi", "2a", 0, 0, 0.7665], ["Bi", "4b", 0, 0.5, 0.128]], "relaxed_in": "r²SCAN+rVV10", "starting_structure": "a calculated one from the Open Quantum Materials Database"}, "values": {"mean_charges_e": {"Eu": 1.29, "Yb": 1.38, "Hg": -0.49, "Bi": -0.42}, "charges_of_unlike_sites_e": {"Bi1": -0.37, "Bi2": -0.31, "Bi3": -0.5}, "mean_basin_volumes_Å3": {"Eu": 20.8, "Yb": 17.9, "Hg": 27.2, "Bi": 32.4}}, "ground_state": {"method": "r²SCAN+rVV10", "program": "our DFT code", "energy_above_hull_meV_per_atom": 16, "magnetic_order": "antiferromagnetic"}, "notes_on_the_results": {"notes": ["The remaining notes are on the crystal's structure and ground state.", "r²SCAN puts europium's and ytterbium's filled 4f states too high, which often closes a gap. In that functional the crystal's electrons nearly fill whole bands, so the real one may well be a semiconductor.", "Spin–orbit coupling takes the ground state's density of states at the Fermi level from 0.45 to 0.59 per eV per atom.", "r²SCAN+rVV10 can choose the wrong magnetic order in a metal."]}, "run_times": {"this_property": ["Our DFT code, r²SCAN+rVV10 single point with Bader charges (16 atoms, 288 k-points, spin-polarised): 4.1 min on 16 vCPUs (Intel Xeon)."]}}